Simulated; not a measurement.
{"formula": "GeSiS4", "space_group": "I-4", "property": "point defect", "of": {"defect": "F on S's site"}, "method": {"name": "HSE06 supercell at one k-point, with the atoms held where r²SCAN left them after a search in PBEsol, and corrected for its size", "program": "VASP 6.6.1, with our DFT code for the band gap and the permittivities, and pydefect 0.10.1 for the correction", "known_error": "Twenty donors' levels were 0.13 eV from measured ones on average, but the eight deeper than 0.1 eV were 0.3 off and the worst 1.2."}, "notes": ["Charges from +1 to −1 were calculated, in a supercell of 48 atoms whose images lie 11.2 Å apart. There, at one mean-value k-point, away from Γ, VASP relaxed nine defect structures with PBEsol, and then, with r²SCAN, the best at each charge that the defect held. A relaxation stops, often at its first step in the second functional, once it is predicted to gain under 4 meV more in the first or 8 meV in the second, and that gain is counted. One that runs out of steps may have up to 50 meV left. The size correction (after Kumagai and Oba) uses a static permittivity of 7.2 to 8.6 by axis.", "Only the nearest neighbours are listed, so longer bonds may be left out.", "The remaining notes are on the crystal's structure and ground state.", "The gap in r²SCAN is typically 20 to 30% too narrow, by our tests."], "caution": "Some of these results are doubtful; see the notes after them.", "structure": {"cell": {"a": 5.616, "c": 8.853}, "sites": [["Ge", "2a", 0, 0, 0], ["Si", "2c", 0, 0.5, 0.25], ["S", "8g", 0.223, 0.2591, 0.1288]], "relaxed_in": "r²SCAN", "starting_structure": "a calculated one from the Alexandria database"}, "values": {"host_band_gap_eV": 3.58, "stable_charges": [1, 0, -1], "transition_levels": [{"charges": "+1/0", "above_valence_band_eV": 1.85, "below_conduction_band_eV": 1.73}, {"charges": "0/-1", "above_valence_band_eV": 2.09, "below_conduction_band_eV": 1.49}]}, "ground_state": {"method": "r²SCAN", "program": "our DFT code", "energy_above_hull_meV_per_atom": 9, "magnetic_order": "none"}, "notes_on_the_results": {"notes": ["VASP then ran HSE06 on three of the defect's structures and on the perfect cell, with the atoms held. Those are the states that were stable in r²SCAN or might become so, and the hybrid hasn't tested any other charge. The valence-band top is the perfect cell's highest level, moved by r²SCAN's step from its k-point to the true top, and the gap of 3.6 eV is HSE06's by our DFT code.", "As the Fermi level rises through the gap, the defect's charge goes from +1 to 0, then −1. (+1/0) lies 1.85 eV above the valence-band top and 1.73 eV below the conduction-band bottom. (0/−1) lies 2.09 eV above the valence-band top and 1.49 eV below the conduction-band bottom.", "Counting from the valence-band top, the study from r²SCAN's energies, in the same gap, has (+1/0) at 1.74 eV; (0/−1) at 2.10 eV.", "At a charge of +1, it has 1 Si at 1.61 Å, where S had 1 Si at 2.13 Å and 1 Ge at 2.23 Å (of which 1 Ge is now 3.69 Å away), and lies 0.6 Å off the site, and one Ge atom has moved 1.2 Å away from the defect's site. At a charge of 0, with one unpaired electron and 65% of the atoms' spin on one Ge and one S, it has 1 Si at 1.63 Å, where S had 1 Si at 2.13 Å and 1 Ge at 2.23 Å (of which 1 Ge is now 2.73 Å away), and lies 0.7 Å off the site. At a charge of −1, it has 1 Si at 1.61 Å, where S had 1 Si at 2.13 Å and 1 Ge at 2.23 Å (of which 1 Ge is now 2.79 Å away), and lies 1.0 Å off the site.", "At a charge of 0, HSE06 leaves a force of 0.7 eV/Å, net of any in the perfect cell, on an atom, so that state might gain up to some tenths of an eV by relaxing.", "The charge 0 is stable by only 0.12 eV, which is within this method's error, so it may not be stable at all. HSE06 often makes so wide a gap too narrow, by a few tenths of an eV or, in the widest, by over 2 eV, so levels may lie further from one edge or both than is given, and one just inside the true gap may be missed."]}, "run_times": {"this_property": ["Our DFT code, r²SCAN single point (6 atoms, 4×4×4 k-mesh): 13 s on 4 vCPUs (AMD EPYC 7571).", "Our DFT code, HSE06 single point with band energies (6 atoms, 4×4×4 k-mesh, bands at 2 k-points): 17 s on 16 vCPUs (AMD EPYC).", "Our DFT code, r²SCAN single point with band energies (6 atoms, 5×5×5 k-mesh, bands at 4 k-points): 7 s on 4 vCPUs (AMD EPYC).", "Our DFT code, r²SCAN DFPT Γ-point phonons, permittivity and Born charges with their ground state (6 atoms, 4×4×4 k-mesh, further k-points of its own for the field's response): 29 s on 4 vCPUs (Intel Xeon Platinum 8488C).", "pydefect, finite-size charge corrections, 10 runs: 1 to 3 s each on 4 vCPUs, summing to 19 s.", "Its runs, timed or not, include those on the perfect crystal, and the semilocal search for the defect's structures."]}}